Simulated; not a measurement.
{"formula": "HfZr2Pt4Sb4", "space_group": "I-42m", "property": "large polarons", "method": {"name": "r²SCAN, by Fröhlich's model and Feynman's solution of it, from the band masses, the Born charges and the vibrations at Γ", "program": "dft", "known_error": "In our tests on six simple semiconductors and halides, the electrons' coupling lay within 20% of the value that follows from measurements in five (listed by Devreese, arXiv:cond-mat/0004497) and was half of it in CuCl (whose measured phonon we took from memory), and holes, edges of d or f bands and compounds of Pb, Bi or Po weren't tested."}, "notes": ["Spin–orbit coupling is left out. Where an edge is made of the levels of Hf or Pt or Sb, other than s levels, it can change that carrier's mass severalfold, and the other values change with the mass.", "Masses are in electron masses, at the polar phonons' energy from each band edge, and α is the Fröhlich coupling. The model leaves out short-range forces, which can trap a carrier whatever its α.", "Here k is in the reciprocal vectors of the cell that is given.", "The remaining notes are on the crystal's structure and ground state.", "With spin–orbit coupling a gap in r²SCAN is usually too narrow, so it needn't be nearer the real one than the gap without."], "caution": "Some of these results are doubtful; see the notes after them.", "structure": {"cell": {"a": 6.37, "c": 12.532}, "sites": [["Hf", "2a", 0, 0, 0], ["Zr", "4d", 0, 0.5, 0.25], ["Pt", "8i", 0.2342, 0.2342, 0.1298], ["Sb", "4c", 0, 0.5, 0], ["Sb", "4e", 0, 0, 0.2661]], "relaxed_in": "r²SCAN", "starting_structure": "a calculated one from the Open Quantum Materials Database"}, "values": {"electron_frohlich_coupling": 0.129, "electron_polaron_binding_meV": 2.9, "electron_polaron_mass_m_e": 0.3, "hole_frohlich_coupling": null, "hole_polaron_binding_meV": null, "hole_polaron_mass_m_e": null, "mean_longitudinal_polar_phonon_meV": 23}, "ground_state": {"method": "r²SCAN", "program": "dft", "energy_above_hull_meV_per_atom": 0, "magnetic_order": "none"}, "notes_on_the_results": {"notes": ["ε∞ is 15.72 and ε₀ is 18.4, and 1/ε∞ − 1/ε₀, as a mean over directions, is 0.00921. The longitudinal polar modes that screen most lie between 21 and 27 meV.", "Electrons, at the zone-boundary point k = (0, 0, 1): the conductivity mass is 0.30, and α uses ⟨√m⟩² = 0.33. Summed over the polar modes, α is 0.13, and with a mean phonon of 23 meV the length √(ħ/2mω) is 22.7 Å. The polaron is bound by 2.9 meV, and its mass is 0.30. With the band's anisotropy, the coupling is taken to add to the polaron's mass as α = 0.15 would in a round band. By direction and band, the masses run from about 0.22 to 0.91 or more, so one mass stands for them only roughly.", "Holes, at the zone-boundary point k = (0.5, 0.5, 0.5): the conductivity mass is 0.53, and α uses ⟨√m⟩² = 0.66. Summed over the polar modes, α is 0.18, and with a mean phonon of 23 meV the length √(ħ/2mω) is 15.9 Å. The polaron is bound by 4.2 meV, and its mass is 0.56. With the band's anisotropy, the coupling is taken to add to the polaron's mass as α = 0.25 would in a round band. By direction and band, the masses run from about 0.34 to 4.8 or more, so one mass stands for them only roughly. None of these numbers for the holes counts as a value, since in r²SCAN another valley at Γ, or a flat stretch of the band, lies within 0.05 eV of their edge, and the model leaves that out.", "With so narrow a calculated gap, ε∞ and a light band's mass can be far off, and the polarons' values with them.", "The remaining notes are on the crystal's structure and ground state.", "Without spin–orbit coupling, a narrow gap in r²SCAN of a compound of Sb, Te, Hg or Tl can be too wide as well as too narrow."]}, "run_times": {"this_property": ["r²SCAN DFPT Γ-point phonons, permittivity and Born charges with their ground state (11 atoms, 75 k-points, further k-points of its own for the field's response): 56 s on 16 vCPUs (AMD EPYC).", "r²SCAN single point with band energies, 4 runs (11 atoms, 36 k-points): from 11 s (bands at 3 k-points) to 33 s (bands at 49 k-points) on 4 vCPUs (AMD EPYC), summing to 89 s.", "Together these used 21 vCPU-minutes."]}}